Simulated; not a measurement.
{"formula": "Bi2MgO5", "space_group": "P2_1/c", "property": "band gap", "method": {"name": "HSE06, without phonons or spin–orbit coupling, but for the values that name the coupling", "program": "dft", "known_error": "In our tests on 150 semiconductors to which it gave 1 to 4 eV, HSE06 missed the measured gap by 0.3 eV on average, and was up to about 1 eV too narrow in ionic ones."}, "notes": ["The change that spin–orbit coupling makes to the gap is from HSE06 made self-consistent with it.", "Coordinates of k are in the reciprocal axes of the conventional cell."], "caution": "The crystal's structure or ground state is in some doubt; see the notes after the results.", "values": {"band_gap_eV": 2.06, "gap_type": "indirect", "valence_top_at": "zone-boundary point k = (0.5, 0, 0)", "conduction_bottom_at": "zone-boundary point k = (0, 0.5, 0.5)", "least_direct_gap_eV": 2.25, "least_direct_gap_at": "zone-boundary point k = (0, 0.5, 0.5)", "band_gap_with_spin_orbit_eV": 2.04, "least_direct_gap_with_spin_orbit_eV": 2.24}, "structure": {"cell": {"a": 5.355, "b": 11.277, "c": 8.261, "beta": 110.1}, "sites": [["Bi", "4e", 0.0388, 0.1382, 0.1122], ["Bi", "4e", 0.2299, 0.5864, 0.9639], ["Mg", "4e", 0.4158, 0.0936, 0.8558], ["O", "4e", -0.0151, 0.5795, 0.1239], ["O", "4e", 0.0473, 0.1652, 0.745], ["O", "4e", 0.253, -0.0108, 0.9885], ["O", "4e", 0.3524, 0.7414, 0.5371], ["O", "4e", 0.4906, 0.5181, 0.8388]], "relaxed_in": "r²SCAN", "starting_structure": "a calculated one from the Alexandria database"}, "ground_state": {"method": "r²SCAN", "program": "dft", "energy_above_hull_meV_per_atom": 97, "band_gap_eV": 1.32, "band_gap_with_spin_orbit_eV": 1.31, "magnetic_order": "none"}, "notes_on_the_results": {"notes": ["The remaining notes are on the crystal's structure and ground state.", "Another structure of this formula, one from the Materials Project in space group Pbca, lies 63 meV per atom below the crystal."]}, "run_times": {"this_property": ["HSE06 single point with band energies (32 atoms, 40 k-points, bands at 4 k-points): 35 s on 32 vCPUs (AMD EPYC).", "HSE06 single point with band energies (32 atoms, 12 k-points, bands at 3 k-points): 27 s on 16 vCPUs (AMD EPYC).", "HSE06+SOC single point with band energies (32 atoms, 12 k-points, bands at 3 k-points): 2.1 min on 32 vCPUs (AMD EPYC).", "Together these used 93 vCPU-minutes."]}}